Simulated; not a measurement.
{"material": "amorphous Ge₄₇Ag₁₇Te₃₁Se₅", "family": "selector and phase-change alloys", "design": {"base": "Ge", "second": "Se", "second_percent": 5, "third": "Te", "third_percent": 31, "fourth": "Ag", "fourth_percent": 17}, "nominal_atomic_percent": {"Ag": 17.0, "Ge": 47.0, "Se": 5.0, "Te": 31.0}, "method": "One cell of this glass, which learned potentials quenched from the melt and DFT then relaxed. One cell's values scatter about the glass's. The melts were cooled under a load, which was chosen to bring six trial glasses near their measured densities. So fast a quench leaves more disorder than a real glass has, and the composition may really crystallise or unmix. VASP then calculated the cells in r²SCAN+rVV10 at one k-point, without spin. A cell counts as relaxed if no force is over 0.15 eV/Å. A learned potential proposes how the ions follow a strain or a field, and directions in which it slides are pinned. That can leave one cell's modulus a fifth too high. The moduli are Voigt's averages, an upper bound. Neighbours are counted within 0.4 Å of the sum of their covalent radii but not across four-membered rings, and their means are over the atoms. The mean bond length averages each kind of bond's median. The formation energy is from the elements' crystals and molecules, whose runs had their own cutoff and k-meshes, with no correction. The electrons' responses are plain r²SCAN's. The spectrum is of independent electrons on a finer mesh, with the empty bands raised by HSE06's shift. Tauc's line is fitted where α is 100,000 to 400,000 per cm. The index is at 1550 nm, from that spectrum alone. The index leaves out the defects' absorption, below the Tauc gap or under 0.25 eV in r²SCAN. A nearly gapless cell's index can be a fifth from the others'.", "check_against_measurements": {"summary": "Against measurements on chalcogenide films and glasses, this method's mean error, and its root-mean-square error in a change, were: density 3% low and 4% (32 cases, and 1 with no value); Young's modulus 14% low and 20% (32 cases); index 7% high and 11% (18 cases); dielectric constant κ 4% high and 24% (8 cases, and 2 with no value); Tauc gap 22% low and 29% (27 cases). Over amorphous materials of all sorts, they were 1% high and 2% for 50 bond lengths, and 1% high and 13% for 53 coordination numbers. Between like materials the Tauc gap did no better than predicting no change. There were too few cases to judge dielectric constant κ. No formation energy or thermal conductivity was compared.", "properties": {"density": {"bar": "met", "least_change_taken_as_resolved": "10%"}, "Young's modulus": {"bar": "missed, with an error in a change of 20%, against a bar of 13% and 44% for predicting no change", "least_change_taken_as_resolved": "22%"}, "refractive index": {"bar": "missed, with an error in a change of 11%, against a bar of 3.5% and 22% for predicting no change", "least_change_taken_as_resolved": "13%"}, "mean bond length": {"bar": "missed, with an error in a change of 2.7% among films, against a bar of 2% and 22% for predicting no change", "least_change_taken_as_resolved": "4%"}, "mean coordination number": {"bar": "missed, with an error in a change of 13% (15% among films), against a bar of 10% and 69% for predicting no change", "least_change_taken_as_resolved": "17%"}}, "failed": {"Tauc gap, between like materials": "an error in a change of 29%, against a bar of 9% and 24% for predicting no change"}}, "atoms_in_the_cell": {"Ag": 16, "Ge": 45, "Se": 5, "Te": 30}, "density_g_per_cm3": 6.039, "youngs_modulus_gpa": 40.304, "mean_coordination": 3.896, "mean_bond_length_angstrom": 2.675, "formation_energy_ev_per_atom": 0.059, "refractive_index": 4.941, "bulk_modulus_gpa": 33.423, "shear_modulus_gpa": 15.513, "hse06_gap_between_levels_at_gamma_ev": 0.523, "failures": ["It gave no response to a field. Its gap in r²SCAN is under 0.25 eV, which is too narrow for a finite field."], "structure_from_the_learned_potential": {"cubic_cell_side_angstrom": 13.565, "positions_angstrom": {"Ag": [[11.923, 5.977, 3.678], [6.137, 1.823, 2.709], [11.159, 2.381, 8.037], [6.34, 8.675, 7.292], [8.306, 3.452, 3.877], [8.341, 2.769, 6.737], [12.563, 6.463, 11.057], [5.884, 2.223, 5.667], [1.777, 0.155, 7.943], [11.409, 10.107, 13.534], [2.956, 7.305, 4.835], [9.431, 9.357, 2.017], [7.702, 11.492, 2.726], [1.852, 10.743, 6.111], [11.033, 0.801, 10.464], [10.702, 11.565, 10.863]], "Ge": [[5.494, 9.686, 12.975], [10.857, 0.704, 1.078], [10.085, 0.064, 8.203], [7.138, 1.404, 10.084], [5.714, 11.451, 1.149], [3.458, 10.052, 9.629], [4.542, 9.123, 3.96], [6.598, 7.082, 1.762], [3.699, 13.137, 11.455], [4.627, 3.865, 12.298], [8.415, 10.92, 9.839], [12.134, 2.338, 2.518], [11.636, 2.081, 4.979], [1.035, 2.349, 2.116], [2.193, 4.44, 11.838], [0.736, 3.988, 0.251], [6.966, 8.913, 3.38], [8.28, 7.277, 11.607], [7.723, 0.264, 6.294], [1.179, 9.086, 4.226], [0.118, 1.196, 10.051], [10.56, 4.431, 11.756], [6.398, 12.261, 4.812], [1.229, 0.027, 11.957], [6.921, 5.021, 11.186], [1.477, 3.312, 9.676], [0.932, 5.683, 4.246], [5.197, 5.983, 5.082], [0.305, 11.882, 8.983], [12.455, 8.21, 4.649], [10.099, 0.145, 5.148], [13.363, 5.762, 6.829], [2.744, 4.064, 7.501], [12.193, 12.182, 1.389], [7.655, 12.999, 8.642], [1.327, 9.997, 1.876], [7.544, 1.133, 12.47], [9.673, 13.502, 12.581], [9.644, 7.597, 8.267], [11.807, 12.28, 3.882], [1.553, 7.761, 0.668], [6.894, 9.282, 11.006], [5.45, 13.508, 13.22], [12.158, 5.284, 0.072], [0.22, 1.549, 6.287]], "Se": [[1.377, 9.667, 8.496], [4.928, 7.432, 0.088], [8.693, 9.824, 7.704], [10.896, 4.337, 1.997], [3.615, 10.849, 2.478]], "Te": [[0.698, 12.859, 4.769], [8.127, 3.631, 13.237], [4.561, 2.178, 10.171], [10.37, 4.3, 5.651], [5.398, 4.367, 7.246], [10.571, 10.017, 4.397], [4.756, 10.605, 6.132], [12.471, 7.76, 1.114], [8.935, 6.989, 0.606], [5.076, 7.955, 9.58], [1.653, 7.024, 11.597], [11.554, 11.451, 7.794], [8.743, 0.651, 2.797], [8.733, 11.149, 13.47], [12.201, 8.101, 7.332], [7.58, 7.207, 5.329], [4.215, 12.506, 8.914], [12.23, 2.377, 12.356], [10.609, 8.328, 10.775], [2.234, 6.621, 7.619], [8.508, 3.529, 9.421], [2.34, 5.525, 1.831], [4.442, 0.385, 4.361], [6.018, 4.695, 2.832], [3.087, 10.417, 12.209], [13.401, 11.315, 11.579], [1.994, 3.209, 5.024], [4.157, 1.963, 0.677], [12.694, 4.464, 9.077], [1.065, 13.419, 1.072]]}}, "structure_relaxed_by_dft": {"cubic_cell_side_angstrom": 13.634, "positions_angstrom": {"Ag": [[12.262, 5.478, 4.439], [5.952, 1.725, 2.902], [11.214, 2.446, 8.046], [6.422, 8.629, 7.318], [8.197, 3.406, 3.844], [7.892, 2.891, 6.837], [12.686, 6.449, 11.061], [5.466, 2.317, 5.73], [1.644, 0.524, 8.047], [11.613, 10.362, 13.487], [3.111, 7.527, 5.104], [9.556, 9.513, 1.856], [7.763, 11.496, 2.905], [1.818, 10.337, 6.094], [11.115, 0.953, 10.49], [10.847, 11.793, 10.869]], "Ge": [[5.643, 9.757, 12.995], [10.816, 0.673, 1.087], [10.207, 0.127, 8.207], [7.342, 1.506, 10.072], [5.926, 11.535, 1.087], [3.718, 10.215, 9.375], [4.583, 9.252, 4.057], [6.521, 7.141, 1.778], [3.652, 13.026, 11.693], [4.752, 4.023, 12.644], [8.509, 10.931, 9.931], [11.947, 2.363, 2.507], [11.58, 1.918, 4.95], [0.704, 2.442, 2.003], [2.322, 4.463, 11.89], [0.777, 4.164, 0.196], [6.975, 8.994, 3.39], [8.353, 7.286, 11.672], [7.748, 0.324, 6.335], [1.074, 8.947, 4.073], [0.207, 1.292, 10.296], [10.629, 4.314, 11.979], [6.379, 12.321, 4.957], [1.248, 0.032, 12.222], [7.07, 5.036, 11.165], [1.631, 3.318, 9.754], [1.013, 6.338, 3.939], [5.305, 6.068, 5.074], [0.52, 11.956, 8.903], [12.385, 8.079, 4.717], [10.004, 0.041, 5.085], [13.32, 5.726, 6.932], [2.731, 3.696, 7.353], [12.204, 12.291, 1.497], [7.828, 13.078, 8.698], [1.398, 10.134, 1.859], [7.654, 1.107, 12.482], [9.785, 13.57, 12.585], [9.686, 7.631, 8.306], [11.79, 12.232, 3.971], [1.499, 7.945, 0.476], [6.95, 9.254, 10.99], [5.513, 13.597, 13.257], [12.202, 5.39, 0.155], [0.221, 1.508, 6.052]], "Se": [[1.486, 9.62, 8.579], [4.949, 7.507, 0.009], [8.713, 9.88, 7.744], [11.112, 4.611, 2.232], [3.682, 10.845, 2.437]], "Te": [[0.62, 12.645, 4.936], [8.152, 3.605, 13.343], [4.879, 2.564, 10.237], [10.22, 4.069, 5.722], [5.477, 4.535, 7.282], [10.543, 9.928, 4.362], [4.784, 10.644, 6.329], [12.471, 7.912, 0.991], [8.909, 7.067, 0.629], [5.162, 7.854, 9.606], [1.693, 7.05, 11.52], [11.572, 11.521, 8.112], [8.628, 0.647, 2.753], [8.773, 11.187, 13.426], [12.289, 8.156, 7.442], [7.673, 7.267, 5.268], [4.128, 13.063, 9.076], [12.412, 2.306, 12.552], [10.683, 8.245, 10.819], [2.236, 6.358, 7.487], [8.756, 3.669, 9.442], [2.351, 5.783, 1.725], [4.312, 0.245, 4.571], [5.955, 4.69, 2.815], [3.247, 10.4, 12.089], [13.611, 11.41, 11.582], [1.75, 3.022, 4.427], [4.177, 1.901, 0.743], [12.813, 4.363, 9.211], [1.082, 13.481, 1.32]]}}, "run_times": ["melt and quench on the learned potential PET-MAD-S 1.6 (with VASP's single points, to correct its pressure), 6 runs (96 to 104 atoms): 4,524 to 7,435 s each on 4 vCPUs (AMD EPYC).", "r²SCAN+rVV10 relaxation in VASP, 6 runs (96 to 104 atoms): 694 to 2,721 s each on 16 vCPUs (AMD EPYC, Intel Xeon).", "a step, with no result, 4 runs: 97 to 210 s each on 16 vCPUs (AMD EPYC).", "r²SCAN+rVV10 elastic constants in VASP, 6 runs (96 to 104 atoms): 829 to 1,594 s each on 16 vCPUs (AMD EPYC, Intel Xeon).", "HSE06 levels in VASP, 4 runs (96 to 104 atoms): 153 to 287 s each on 16 vCPUs (AMD EPYC, Intel Xeon).", "r²SCAN optical spectrum in VASP, 4 runs (96 to 104 atoms): 574 to 862 s each on 16 vCPUs (AMD EPYC, Intel Xeon)."]}